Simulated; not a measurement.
{"formula": "SrAu8Al4", "space_group": "I4/mmm", "property": "electric field gradients and quadrupole couplings", "method": {"name": "r²SCAN", "program": "dft", "known_error": "These runs use's own PAW data, which differ from the ground state's."}, "notes": ["The gradients are for atoms at rest. Vzz is the tensor's principal value of largest size. A coupling is the size of eQVzz/h, for the isotope's tabulated quadrupole moment Q (Stone, IAEA, INDC(NDS)-0833, 2021). A site's number counts its element's sites in the structure's order.", "Spin–orbit coupling is left out, which can move the gradients at and beside Au. In our tests it moved some heavy elements' by next to nothing, and Bi's in Bi₂Se₃ by over half."], "caution": "Some of these results are doubtful; see the notes after them.", "values": {"sites": {"Sr": {"Vzz_1e21_V_per_m2": 3.94, "asymmetry": 0.0, "isotope": "87Sr", "quadrupole_coupling_size_MHz": 29.1, "highest_NQR_line_MHz": 4.85}, "Au1": {"Vzz_1e21_V_per_m2": 11.5, "asymmetry": 0.58, "Vzz_axis": "at right angles to c (along its bonds to Au and Sr)", "isotope": "197Au", "quadrupole_coupling_size_MHz": 152, "highest_NQR_line_MHz": 80.3}, "Au2": {"Vzz_1e21_V_per_m2": -6.54, "asymmetry": 0.06, "Vzz_axis": "at right angles to c", "isotope": "197Au", "quadrupole_coupling_size_MHz": 86.5, "highest_NQR_line_MHz": 43.3}, "Al": {"Vzz_1e21_V_per_m2": 0.9, "asymmetry": 0.91, "isotope": "27Al", "quadrupole_coupling_size_MHz": 3.2, "highest_NQR_line_MHz": 0.858}}}, "structure": {"cell": {"a": 9.179, "c": 5.556}, "sites": [["Sr", "2a", 0, 0, 0], ["Au", "8i", 0.3305, 0, 0], ["Au", "8j", 0.2775, 0.5, 0], ["Al", "8f", 0.25, 0.25, 0.25]], "relaxed_in": "r²SCAN", "starting_structure": "a calculated one from the Alexandria database"}, "ground_state": {"method": "r²SCAN", "program": "dft", "energy_above_hull_meV_per_atom": 26, "magnetic_order": "none"}, "notes_on_the_results": {"notes": ["At Au2, a coarser mesh of k-points changes the gradient by 10%.", "By Löwdin's projections in the DFT code, Au1's d orbitals hold 9.68 electrons, and dxy + dx²−y² − (dxz + dyz)/2 − dz² is −0.05, with z along the axis of Vzz; Au2's d orbitals hold 9.65 electrons, and dxy + dx²−y² − (dxz + dyz)/2 − dz² is +0.07, with z along the axis of Vzz. These counts move charge from anions to cations, so they compare only between sites with like neighbours, and to about 0.03 electron. A positive imbalance makes Vzz more positive, but uneven p orbitals, which aren't counted, often outweigh it.", "The gradient at Au1 and Au2 is less sure than the known error says. Those of linear gold(I) were 11 to 38% too small, and those of square-planar gold(III) up to 1.9 mm/s off, most of all where the measured one is near zero.", "At Sr and Al, a coarser mesh of k-points may change the gradient by up to a quarter, or by 0.04 × 10²¹ V/m² where it is small.", "Where the asymmetry is near 1, Vzz's sign and axis say little."]}, "run_times": {"this_property": ["r²SCAN single point with electric field gradients (13 atoms, 864 k-points): 77 s on 4 vCPUs (Intel Xeon).", "r²SCAN single point with electric field gradients on a coarser k-mesh as a check (13 atoms, 384 k-points): 26 s on 4 vCPUs (Intel Xeon).", "r²SCAN single point (13 atoms, 384 k-points): 32 s on 4 vCPUs (AMD EPYC).", "Together these used 9.0 vCPU-minutes."]}}